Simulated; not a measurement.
{"material": "amorphous Hf₀.₈Y₀.₂O₁.₉ on monolayer WS₂", "family": "amorphous insulators on monolayer channels", "design": {"channel": "WS2", "host": "Hf", "guest": "Y", "share": 0.2, "nitrogen": 0}, "what": "one cell of amorphous Hf₀.₈Y₀.₂O₁.₉", "formula": "Hf24Y6O57", "method": "Quenched from the melt with the learned potential PET-MAD, which also gave the vibrations, and relaxed with its cell in r²SCAN (our DFT code). The gap with vibrations is from one snapshot, so its difference from the gap at rest is noisy. A gap is at Γ. It passes over one filled level for every 20 anions, and up to as many empty ones that are spread over fewer than ten atoms. The optical permittivity is from r²SCAN in VASP.", "check_against_measurements": {"summary": "This method failed its check, against 20 barriers for holes by photoemission on MoS₂ and WS₂ of one or more layers. A change of insulator was 1.31 eV off (root mean square), where 0.5 was allowed and predicting no change gives 1.28. The values were 1.0 eV off, and the worst, one each of TiO₂ and ZnO, 2.5 eV. Three changes of channel on silica were 0.95 eV off, against 0.57. Six conduction edges by internal photoemission were from 0.4 eV too low to 1.4 eV too high. These figures are from before hydrogen was tethered to the anions in the melt. The channel's gap, which the barrier for electrons subtracts, is unchecked, as are the density, the permittivity and the bonds.", "properties": {}}, "caveats": ["By our own rule, a cell is partly crystallised if its cations' strongest Bragg peak is over half a perfect crystal's. Glassy ones have 0.15 to 0.4 of it, and some lie between.", "The hybrid's gaps of these glasses can miss those of real films by about 2 eV either way. Silica's is 9.9 eV against a measured 8.9 (Afanas'ev and Stesmans, 2000)."], "quench_ps": 13.8, "partly_crystallised": true, "density_g_cm3": 7.995, "optical_permittivity_zz": 3.971, "gap_ev": {"r2scan": 4.465, "hse06": 5.541, "dielectric_dependent_pbe0": 6.314, "dielectric_dependent_pbe0_with_vibrations": 6.134}, "cations": {"Hf": {"anions_around": 6.5, "median_bond_angstrom": 2.121}, "Y": {"anions_around": 7.0, "median_bond_angstrom": 2.359}}, "largest_force_left_ev_angstrom": 0.023, "structure_from_learned_potential": {"lattice_angstrom": [[10.636, 0.0, 0.0], [0.0, 10.636, 0.0], [0.0, 0.0, 10.636]], "sites_fractional": [["Hf", 0.5093, 0.167, 0.7925], ["O", 0.4412, 0.6557, 0.3405], ["O", 0.3438, 0.0669, 0.0848], ["Hf", 0.5556, 0.8284, 0.3255], ["O", 0.5084, 0.2279, 0.0131], ["O", 0.4073, 0.5951, 0.755], ["O", 0.2221, 0.7069, 0.9199], ["O", 0.6083, 0.9058, 0.1616], ["Hf", 0.2728, 0.0506, 0.2659], ["O", 0.8951, 0.4808, 0.1207], ["O", 0.9991, 0.7159, 0.3829], ["Y", 0.2533, 0.7383, 0.3962], ["Hf", 0.984, 0.8778, 0.2674], ["O", 0.644, 0.4474, 0.0963], ["Y", 0.5404, 0.1778, 0.4498], ["O", 0.899, 0.2464, 0.0282], ["O", 0.6292, 0.742, 0.4846], ["Hf", 0.9931, 0.4129, 0.9543], ["Hf", 0.7539, 0.0399, 0.2575], ["O", 0.8981, 0.5098, 0.3673], ["Hf", 0.2782, 0.3321, 0.3674], ["Hf", 0.2577, 0.7111, 0.7196], ["O", 0.8938, 0.9814, 0.1234], ["O", 0.1284, 0.264, 0.9491], ["O", 0.1279, 0.9614, 0.1692], ["Hf", 0.7895, 0.6715, 0.4105], ["O", 0.1542, 0.4791, 0.3584], ["O", 0.1208, 0.4865, 0.0772], ["O", 0.8522, 0.8508, 0.8207], ["Hf", 0.5135, 0.5354, 0.8944], ["O", 0.8627, 0.7, 0.5957], ["O", 0.1109, 0.8368, 0.7343], ["Hf", 0.728, 0.3771, 0.721], ["O", 0.3326, 0.2105, 0.8432], ["O", 0.5325, 0.0008, 0.8735], ["Y", 0.8899, 0.052, 0.7816], ["O", 0.6511, 0.5574, 0.7099], ["Hf", 0.0121, 0.8164, 0.5748], ["O", 0.1148, 0.9116, 0.435], ["O", 0.7238, 0.1905, 0.8155], ["O", 0.0731, 0.4279, 0.7747], ["Hf", 0.525, 0.0341, 0.0511], ["Hf", 0.7926, 0.3578, 0.4315], ["O", 0.8002, 0.8501, 0.3322], ["O", 0.9357, 0.7239, 0.138], ["Hf", 0.7991, 0.6773, 0.7819], ["O", 0.9658, 0.282, 0.4595], ["O", 0.3741, 0.8979, 0.3204], ["Hf", 0.2782, 0.5941, 0.0609], ["O", 0.6736, 0.6632, 0.234], ["O", 0.6125, 0.9997, 0.3871], ["O", 0.8572, 0.4438, 0.6093], ["O", 0.5651, 0.3636, 0.8334], ["O", 0.9217, 0.9801, 0.5897], ["O", 0.188, 0.6871, 0.2033], ["O", 0.3554, 0.4158, 0.1904], ["O", 0.0374, 0.0191, 0.9188], ["Y", 0.0514, 0.4661, 0.5496], ["Hf", 0.7028, 0.2871, 0.0019], ["O", 0.4644, 0.6166, 0.0741], ["O", 0.3437, 0.4448, 0.9474], ["Hf", 0.1827, 0.2766, 0.7468], ["Hf", 0.5206, 0.5092, 0.2503], ["O", 0.9334, 0.0598, 0.3367], ["O", 0.661, 0.5046, 0.4068], ["Hf", 0.0332, 0.1124, 0.4909], ["Hf", 0.7723, 0.6147, 0.0817], ["O", 0.8073, 0.4185, 0.8897], ["O", 0.4029, 0.1887, 0.2989], ["Hf", 0.0319, 0.5657, 0.2344], ["O", 0.7203, 0.2225, 0.3249], ["O", 0.3647, 0.7546, 0.5747], ["O", 0.2019, 0.1511, 0.418], ["O", 0.9322, 0.624, 0.8993], ["O", 0.6705, 0.6602, 0.9275], ["Y", 0.5067, 0.5911, 0.5523], ["O", 0.6923, 0.1231, 0.0967], ["O", 0.1774, 0.2172, 0.1799], ["O", 0.1429, 0.6516, 0.5829], ["Hf", 0.3137, 0.2732, 0.0407], ["Y", 0.0323, 0.8123, 0.9448], ["Hf", 0.0342, 0.1173, 0.0746], ["O", 0.4406, 0.4123, 0.4223], ["O", 0.2238, 0.3481, 0.5738], ["O", 0.4615, 0.1319, 0.6254], ["O", 0.6736, 0.2864, 0.5668], ["O", 0.0521, 0.1612, 0.6843]]}, "structure_after_r2scan": {"lattice_angstrom": [[10.776, -0.003, 0.068], [-0.003, 10.624, -0.191], [0.068, -0.191, 10.397]], "sites_fractional": [["Hf", 0.5109, 0.1674, 0.784], ["O", 0.4432, 0.6585, 0.346], ["O", 0.351, 0.0603, 0.0789], ["Hf", 0.5577, 0.8289, 0.3213], ["O", 0.5157, 0.2222, 0.0106], ["O", 0.4012, 0.6, 0.7583], ["O", 0.2104, 0.7081, 0.9264], ["O", 0.608, 0.8983, 0.1519], ["Hf", 0.2786, 0.0466, 0.2617], ["O", 0.8953, 0.4701, 0.1261], ["O", 0.9947, 0.7168, 0.3893], ["Y", 0.2584, 0.7455, 0.4031], ["Hf", 0.9888, 0.8711, 0.2676], ["O", 0.6407, 0.4455, 0.0962], ["Y", 0.5455, 0.1851, 0.4408], ["O", 0.9013, 0.2323, 0.0205], ["O", 0.6288, 0.7495, 0.486], ["Hf", 0.9943, 0.3994, 0.9587], ["Hf", 0.7604, 0.0338, 0.2489], ["O", 0.8994, 0.5112, 0.376], ["Hf", 0.2801, 0.3316, 0.3707], ["Hf", 0.2516, 0.7155, 0.7257], ["O", 0.9022, 0.9622, 0.1119], ["O", 0.1313, 0.2607, 0.9517], ["O", 0.1318, 0.957, 0.1665], ["Hf", 0.7867, 0.6746, 0.4098], ["O", 0.151, 0.4703, 0.3587], ["O", 0.1177, 0.4849, 0.0768], ["O", 0.8429, 0.8706, 0.8262], ["Hf", 0.5066, 0.5349, 0.8936], ["O", 0.8566, 0.7065, 0.6004], ["O", 0.1024, 0.8367, 0.7412], ["Hf", 0.7253, 0.3844, 0.7247], ["O", 0.3358, 0.2033, 0.8427], ["O", 0.5351, 0.9973, 0.857], ["Y", 0.8948, 0.0653, 0.7892], ["O", 0.6464, 0.5617, 0.7111], ["Hf", 0.0076, 0.8178, 0.5784], ["O", 0.1131, 0.9129, 0.4371], ["O", 0.721, 0.1962, 0.8166], ["O", 0.0747, 0.4291, 0.7816], ["Hf", 0.53, 0.026, 0.0401], ["Hf", 0.7963, 0.3586, 0.4306], ["O", 0.8058, 0.8531, 0.3321], ["O", 0.9382, 0.7132, 0.1431], ["Hf", 0.7797, 0.7006, 0.7858], ["O", 0.9657, 0.2806, 0.4593], ["O", 0.3778, 0.8984, 0.321], ["Hf", 0.2704, 0.5939, 0.0598], ["O", 0.6768, 0.6638, 0.2315], ["O", 0.6175, 0.0036, 0.379], ["O", 0.858, 0.445, 0.6154], ["O", 0.5543, 0.3649, 0.8201], ["O", 0.923, 0.9857, 0.591], ["O", 0.1857, 0.6847, 0.2133], ["O", 0.3571, 0.4114, 0.1903], ["O", 0.046, 0.0219, 0.9172], ["Y", 0.0505, 0.4654, 0.5561], ["Hf", 0.7064, 0.2792, 0.0073], ["O", 0.4546, 0.6147, 0.0781], ["O", 0.338, 0.4399, 0.9434], ["Hf", 0.1916, 0.2806, 0.7498], ["Hf", 0.5193, 0.509, 0.2495], ["O", 0.9404, 0.0626, 0.3233], ["O", 0.663, 0.5057, 0.4064], ["Hf", 0.0353, 0.1122, 0.4891], ["Hf", 0.7762, 0.6033, 0.0732], ["O", 0.8059, 0.4171, 0.9002], ["O", 0.4042, 0.1884, 0.2948], ["Hf", 0.0308, 0.5617, 0.2412], ["O", 0.7289, 0.2229, 0.3126], ["O", 0.3631, 0.7641, 0.5853], ["O", 0.203, 0.1501, 0.4169], ["O", 0.9055, 0.6396, 0.9011], ["O", 0.6587, 0.6617, 0.9349], ["Y", 0.5057, 0.5974, 0.5545], ["O", 0.6989, 0.1077, 0.0838], ["O", 0.1839, 0.2129, 0.1796], ["O", 0.1436, 0.6536, 0.5816], ["Hf", 0.3201, 0.2685, 0.0417], ["Y", 0.0187, 0.8202, 0.9517], ["Hf", 0.0393, 0.1134, 0.0808], ["O", 0.4432, 0.415, 0.4233], ["O", 0.2276, 0.3536, 0.5757], ["O", 0.4577, 0.1392, 0.6132], ["O", 0.6801, 0.2846, 0.5659], ["O", 0.0604, 0.1674, 0.6845]]}, "run_times": ["r²SCAN and HSE06 on the channel in our DFT code, 2 runs (3 to 12 atoms): 22 to 28 s each on 16 vCPUs (AMD EPYC, Intel Xeon).", "melt, quench and vibrations of the glass with PET-MAD, 6 runs (87 atoms): 1,227 to 1,283 s each on 4 vCPUs (AMD EPYC).", "r²SCAN relaxation of the glass in our DFT code, 6 runs (87 atoms): 89 to 566 s each on 16 vCPUs (AMD EPYC, Intel Xeon).", "levels of the glass in our DFT code, once with HSE06 and twice with dielectric-dependent PBE0, 6 runs (87 atoms): 328 to 394 s each on 16 vCPUs (AMD EPYC).", "melt and quench of the film with PET-MAD, 16 runs (128 atoms): 2,084 to 2,881 s each on 4 vCPUs (AMD EPYC).", "relaxation of the sheet on the film with PET-MAD and D3, 16 runs (164 atoms): 199 to 629 s each on 4 vCPUs (AMD EPYC, Intel Xeon).", "r²SCAN+rVV10 relaxation of the stack in our DFT code, 16 runs (164 atoms): 78 to 240 s each on 16 vCPUs (AMD EPYC, Intel Xeon)."]}